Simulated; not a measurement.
{"formula": "MoO3", "space_group": "Pnma", "property": "Seebeck coefficient against doping and temperature", "of": {"carriers": "holes"}, "method": {"name": "Boltzmann equation at a constant relaxation time, on r²SCAN's bands with spin–orbit coupling and without rVV10", "program": "The DFT code and BoltzTraP2 26.3.1", "known_error": "In our only tests with gaps over 1 eV in r²SCAN, on three oxides and TiCoSb, whose gaps reach 2.2 eV, it fell short of all 14 measured coefficients, typically by a third. Our checks add no k-points between the lines that a note describes, so a value can occasionally be off by several times what they show, above all where many bands cross near an edge, as in a supercell."}, "notes": ["Each mass is that of one parabolic band with as many holes and the same conductivity or Seebeck coefficient.", "While one sign of carrier conducts, the coefficient depends on how the relaxation time changes with energy, and not on its length. The second set of values has scattering in proportion to the density of states, which in doped crystals missed measurements by more, nearly always falling short, and sometimes had the wrong sign.", "Doping only moves the Fermi level in the static crystal's bands, which is crude at 10²¹ per cm³. Phonon drag and polarons are left out, and whether the crystal can be so doped or so heated isn't calculated.", "The remaining notes are on the crystal's structure and ground state.", "A real form can lie above another if it is made at high pressure or temperature. DFT can also misrank two forms, as r²SCAN puts rutile above anatase, and hcp Co above bcc.", "The gap in r²SCAN+rVV10 is typically 20 to 30% too narrow, by our tests."], "caution": "Some of these results are doubtful; see the notes after them.", "values": {"net_doping_per_cm3": [1e+18, 1e+19, 1e+20, 1e+21], "seebeck_coefficient_microvolt_per_K": {"300 K": [667, 469, 273, 95], "600 K": [740, 542, 344, 153], "900 K": [786, 588, 390, 197]}, "seebeck_coefficient_with_scattering_by_density_of_states_microvolt_per_K": {"300 K": [628, 430, 239, 85], "600 K": [712, 514, 317, 127], "900 K": [748, 550, 352, 156]}, "seebeck_coefficient_by_axis_microvolt_per_K": {"a": {"300 K": [603, 405, 208, 32], "600 K": [704, 506, 312, null], "900 K": [null, null, null, null]}, "b": {"300 K": [669, 471, 275, 94], "600 K": [734, 535, 337, 140], "900 K": [766, 568, 369, 171]}, "c": {"300 K": [669, 471, 275, 97], "600 K": [745, 547, 349, 158], "900 K": [794, 595, 397, 205]}}, "conductivity_over_relaxation_time_1e18_per_ohm_m_s": {"300 K": [0.016, 0.16, 1.6, 15], "600 K": [0.015, 0.15, 1.5, 14], "900 K": [0.014, 0.14, 1.4, 13]}, "conductivity_over_relaxation_time_by_axis_1e18_per_ohm_m_s": {"a": {"300 K": [0.0016, 0.015, 0.14, 0.64], "600 K": [0.0009, 0.009, 0.086, null], "900 K": [null, null, null, null]}, "b": {"300 K": [0.016, 0.16, 1.6, 15], "600 K": [0.015, 0.15, 1.5, 14], "900 K": [0.013, 0.13, 1.3, 12]}, "c": {"300 K": [0.031, 0.31, 3.1, 30], "600 K": [0.03, 0.3, 2.9, 29], "900 K": [0.028, 0.28, 2.8, 27]}}, "fermi_level_below_the_valence_band_top_eV": {"300 K": [-0.14, -0.08, -0.01, 0.09], "600 K": [-0.33, -0.21, -0.08, 0.07], "900 K": [-0.53, -0.36, -0.17, 0.03]}, "conductivity_mass_in_electron_masses": {"300 K": [1.8, 1.8, 1.8, 1.8], "600 K": [1.9, 1.9, 1.9, 2.0], "900 K": [2.0, 2.0, 2.0, 2.1]}, "seebeck_mass_in_electron_masses": {"300 K": [3.8, 3.8, 3.8, 3.4], "600 K": [3.4, 3.4, 3.4, 3.1], "900 K": [3.2, 3.2, 3.2, 3.1]}, "highest_power_factor_over_relaxation_time_1e10_W_per_m_K2_s": {"300 K": 17, "600 K": 34, "900 K": 51}, "doping_at_that_power_factor_per_cm3": {"300 K": 4e+20, "600 K": 9e+20, "900 K": 1e+21}, "seebeck_coefficient_at_that_power_factor_microvolt_per_K": {"300 K": 157, "600 K": 165, "900 K": 197}, "gap_of_these_bands_eV": 2.32}, "structure": {"cell": {"a": 13.766, "b": 3.677, "c": 3.907}, "sites": [["Mo", "4c", 0.105, 0.25, 0.0779], ["O", "4c", 0.0889, 0.25, 0.5205], ["O", "4c", 0.2256, 0.25, 0.0345], ["O", "4c", 0.4338, 0.25, 0.4999]], "relaxed_in": "r²SCAN+rVV10", "starting_structure": "a measured one from the Crystallography Open Database"}, "ground_state": {"method": "r²SCAN+rVV10", "program": "dft", "energy_above_hull_meV_per_atom": 24, "magnetic_order": "none"}, "notes_on_the_results": {"notes": ["The bands have a gap of 2.32 eV, against a gap of 2.32 eV without spin–orbit coupling.", "The sums count the calculated bands' states within 1.2 eV of the band edges, with BoltzTraP2's limit on the Fermi function's argument (fd._FD_XMAX) set to 60. For the second set, our script finds the mean squared velocity at each energy in bins of 0.005 meV, on up to eight randomly shifted k-meshes.", "BoltzTraP2 interpolated the bands from 612 k-points that symmetry leaves distinct, and misses further points near the edges by about 1 meV. The crystal's lattice planes lie up to 13.8 Å apart, so each k-point near a band edge was put on a line of 16 across the zone, at right angles to those planes. As a check, the sums were repeated with lines of half as many, and with a Fourier series that is smoother from one line to the next, each time with other random shifts. That changes the given tables of Seebeck coefficients and conductivities by 5% or less, with a coefficient's size taken as at least 86 μV/K and at most 500. Any that it changes by over 5%, or doesn't give, is null, as is an axis's coefficient wherever its conductivity is. So is any mass or power factor that rests on one, or itself changes by over 10%, or whose best doping isn't settled.", "The values without an axis are for grains of all orientations side by side. It can conduct under 5% as well along a as it does at best, so the coefficient there is of little use.", "The highest power factor is sought among the dopings of 10¹⁷ to 10²¹ per cm³ that give the coefficient the carriers' own sign, and leave the Fermi level within 0.5 eV of the gap. At 900 K it is still rising at one of those limits.", "The remaining notes are on the crystal's structure and ground state.", "The crystal lies 24 meV per atom above another structure of this formula, in space group P2_1/c."]}, "run_times": {"this_property": ["r²SCAN single point, 2 runs (16 atoms): 5 s (50 k-points) and 10 s (196 k-points) on 4 vCPUs (AMD EPYC).", "r²SCAN single point with band energies (16 atoms, 50 k-points, bands at 67 k-points): 10 s on 16 vCPUs (Intel Xeon).", "r²SCAN single point with band energies (16 atoms, 50 k-points, bands at 8 k-points): 6 s on 4 vCPUs (AMD EPYC).", "r²SCAN+SOC single point with band energies, 5 runs (16 atoms, 50 k-points): from 55 s (bands at 47 k-points) to 6.2 min (bands at 228 k-points) on 16 vCPUs, summing to 16 min.", "BoltzTraP2, band interpolation and Boltzmann transport, 3 runs (16 atoms, 14 bands): from 23 s (335 irreducible k-points) to 38 s (612 irreducible k-points) on 4 vCPUs (AMD EPYC), summing to 96 s.", "Together these used 4.3 vCPU-hours."]}}